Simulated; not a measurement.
{"formula": "Ba3(VO)2(PO4)4", "space_group": "P-1", "property": "point defect", "of": {"defect": "interstitial O"}, "method": {"name": "DD-RSH-CAM supercell at one k-point, with the atoms held where r²SCAN left them after a search in PBEsol, and corrected for its size", "program": "VASP 6.6.1, with our DFT code for the band gap and the permittivities, and pydefect 0.10.1 for the correction"}, "notes": ["Charges from +2 to −2 were calculated, in a supercell of 81 atoms whose images lie 10.8 Å apart. There, at one mean-value k-point, away from Γ, VASP relaxed 17 defect structures with PBEsol, and then, with r²SCAN, the best at each charge that the defect held. A relaxation stops, often at its first step in the second functional, once it is predicted to gain under 4 meV more in the first or 8 meV in the second, and that gain is counted. One that runs out of steps may have up to 50 meV left. The size correction (after Kumagai and Oba) uses a static permittivity of 8.5 to 15.4 by axis.", "Each charge's spin was chosen at a k-point that splits degenerate levels, and in PBEsol unless another came close there, so a higher one may be the true one. Only its likeliest places were calculated, so a lower one may have been missed. Only the nearest neighbours are listed, so longer bonds may be left out.", "The remaining notes are on the crystal's structure and ground state.", "The gap in r²SCAN is typically 20 to 30% too narrow, by our tests."], "caution": "Some of these results are doubtful; see the notes after them.", "values": {"host_band_gap_eV": 5.31, "stable_charges": [2, 1, 0, -2], "transition_levels": [{"charges": "+2/+1", "above_valence_band_eV": 1.36, "below_conduction_band_eV": 3.95}, {"charges": "+1/0", "above_valence_band_eV": 2.8, "below_conduction_band_eV": 2.51}, {"charges": "0/-2", "above_valence_band_eV": 3.74, "below_conduction_band_eV": 1.57}]}, "structure": {"cell": {"a": 4.747, "b": 8.826, "c": 9.494, "alpha": 89.07, "beta": 77.82, "gamma": 79.05}, "sites": [["Ba", "1a", 0, 0, 0], ["Ba", "2i", 0.421, 0.7863, 0.412], ["V", "2i", 0.2522, 0.5998, 0.7682], ["P", "2i", 0.1906, 0.6288, 0.1348], ["P", "2i", 0.2879, 0.1492, 0.2873], ["O", "2i", -0.0031, 0.7548, 0.2378], ["O", "2i", 0.0055, 0.2041, 0.2263], ["O", "2i", 0.0543, 0.4826, 0.1317], ["O", "2i", 0.2042, 0.1006, 0.4431], ["O", "2i", 0.2399, 0.5433, 0.6098], ["O", "2i", 0.2689, 0.6865, 0.9831], ["O", "2i", 0.4417, 0.2886, 0.2932], ["O", "2i", 0.4748, 0.575, 0.1959], ["O", "2i", 0.4717, 0.0162, 0.1895]], "relaxed_in": "r²SCAN", "starting_structure": "a guess, made by putting other elements into another crystal's structure, and relaxing or resizing it with learned potentials"}, "ground_state": {"method": "r²SCAN", "program": "our DFT code", "energy_above_hull_meV_per_atom": 0, "magnetic_order": "none"}, "notes_on_the_results": {"notes": ["VASP then ran DD-RSH-CAM on five of the defect's structures and on the perfect cell, with the atoms held. Those are the states that were stable in r²SCAN or might become so, and the hybrid hasn't tested any other charge. The valence-band top is the perfect cell's highest level, moved by r²SCAN's step from its k-point to the true top, and the gap of 5.3 eV is DD-RSH-CAM's by our DFT code. DD-RSH-CAM's share of exact exchange falls from 100% at short range to 29% at long range, which is the inverse of the crystal's electronic permittivity, and is half way between at 0.4 Å. Where a band edge is made of d levels whose shell isn't full, DD-RSH-CAM's gap can be far too wide: by 1 to 3 eV in the monoxides from MnO to NiO (Liu et al., 2020, J. Phys.: Condens. Matter 32, 015502). In our tests it is 0.7 eV too wide in TiO₂, whose shell is empty, and in LiCoO₂, whose cobalt has no moment, it is 6.5 eV where HSE06 gives 4.2.", "As the Fermi level rises through the gap, the defect's charge goes from +2 to +1, then 0, then −2. (+2/+1) lies 1.36 eV above the valence-band top and 3.95 eV below the conduction-band bottom. (+1/0) lies 2.80 eV above the valence-band top and 2.51 eV below the conduction-band bottom. (0/−2) lies 3.74 eV above the valence-band top and 1.57 eV below the conduction-band bottom. It takes more than one electron at once (negative U), and there the charge −1 lies 0.44 eV higher.", "Counting from the valence-band top, the study from r²SCAN's energies, in HSE06's gap of 3.2 eV, has (+2/+1) at 0.32 eV; (+1/0) at 1.39 eV; (0/−2) at 2.30 eV. That puts (+2/+1) 2.89 eV, (+1/0) 1.83 eV and (0/−2) 0.92 eV below HSE06's conduction-band bottom.", "At a charge of −2, it has 1 P at 1.51 Å, and one P atom has moved 1.0 Å towards it. At a charge of 0, it has 1 O at 1.49 Å. At a charge of +1, with one unpaired electron and 73% of the atoms' spin on one O, it has 1 O at 1.34 Å. At a charge of +2, it has 2 O at 1.51 Å, and 2 O atoms have moved 0.6 to 0.7 Å towards it.", "At a charge of +2, DD-RSH-CAM leaves a force of 2.7 eV/Å, net of any in the perfect cell, on an atom, so that state might gain up to some tenths of an eV by relaxing.", "In the study in r²SCAN, the last hole at a charge of +2 is bound hardly more deeply, if at all, than one that traps itself in the perfect crystal, which gains 0.83 eV with its self-interaction avoided. So it may belong or pass to the host, and that charge may not be stable."], "on_the_method": {"known_error": "This sort of defect wasn't checked systematically, but donors' levels deeper than 0.1 eV were 0.4 eV from measured ones on average, and anion vacancies' 0.2 eV."}}, "run_times": {"this_property": ["Our DFT code, r²SCAN DFPT permittivity and Born charges with their ground state (27 atoms, 48 k-points, further k-points of its own for the field's response): 79 s on 16 vCPUs (Intel Xeon).", "Our DFT code, RPA@r²SCAN dielectric matrix at one q-point with its ground state (27 atoms, 2 k-points, 1,592 empty bands, 150 eV screening cutoff): 96 s on 16 vCPUs (Intel Xeon).", "Our DFT code, DD-RSH-CAM single point (27 atoms, 36 k-points): 3.8 min on 32 vCPUs (Intel Xeon).", "Our DFT code, DD-RSH-CAM's screened stand-in single point with band energies (27 atoms, 36 k-points, bands at 3 k-points): 4.6 min on 32 vCPUs (Intel Xeon).", "Our DFT code, r²SCAN single point (27 atoms, 36 k-points): 8 s on 16 vCPUs (Intel Xeon).", "Our DFT code, HSE06 single point with band energies (27 atoms, 36 k-points, bands at 3 k-points): 7.8 min on 32 vCPUs (Intel Xeon).", "Our DFT code, r²SCAN single point with band energies (27 atoms, 63 k-points, bands at 4 k-points): 11 s on 16 vCPUs (Intel Xeon).", "Our DFT code, r²SCAN DFPT Γ-point phonons, permittivity and Born charges with their ground state (27 atoms, 48 k-points, further k-points of its own for the field's response): 2.3 min on 16 vCPUs (Intel Xeon).", "pydefect, finite-size charge corrections, 20 runs: 2 to 4 s each on 4 vCPUs, summing to 50 s.", "Its runs, timed or not, include those on the perfect crystal, and the semilocal search for the defect's structures."]}}